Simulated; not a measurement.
{"formula": "HgIn2S4", "space_group": "Fd-3m", "property": "band gap", "method": {"name": "HSE06, without phonons or spin–orbit coupling, but for the values that name the coupling", "program": "dft", "known_error": "In our tests on 150 semiconductors to which it gave 1 to 4 eV, HSE06 missed the measured gap by 0.3 eV on average, and was up to about 1 eV too narrow in ionic ones."}, "notes": ["HSE06's band edges were sought on its k-mesh, at points where the ground state's bands lie at or near their edges, and where its own levels pointed to a narrower gap. So a place that symmetry doesn't fix is usually taken from those bands, and is only rough.", "The change that spin–orbit coupling makes to the gap is from HSE06 made self-consistent with it.", "Coordinates of k are in the reciprocal axes of the conventional cell."], "caution": "The crystal's structure or ground state is in some doubt; see the notes after the results.", "values": {"band_gap_eV": 1.42, "gap_type": "indirect", "valence_top_at": "near k = (0.56, 0.56, 0)", "conduction_bottom_at": "Γ", "least_direct_gap_eV": 1.69, "least_direct_gap_at": "Γ", "band_gap_with_spin_orbit_eV": 1.42, "least_direct_gap_with_spin_orbit_eV": 1.66}, "measured": ["Measured: band gap 1.67 eV (10 K, optical transmission).", "Measured: band gap 2.0 eV (spinel).", "Measured: smallest direct gap 1.75 eV (optical reflection)."], "structure": {"origin_choice": 2, "cell": {"a": 10.943}, "sites": [["Hg", "8a", 0.125, 0.125, 0.125], ["In", "16d", 0.5, 0.5, 0.5], ["S", "32e", 0.2601, 0.2601, 0.2601]], "relaxed_in": "r²SCAN", "starting_structure": "a measured one from the Crystallography Open Database"}, "ground_state": {"method": "r²SCAN", "program": "dft", "energy_above_hull_meV_per_atom": 0, "band_gap_eV": 0.93, "band_gap_with_spin_orbit_eV": 0.93, "magnetic_order": "none"}, "notes_on_the_results": {"notes": ["The remaining notes are on the crystal's structure and ground state.", "Learned potentials relaxed some other structures of this formula and put them higher, and DFT didn't calculate them, so one may still be lower."]}, "run_times": {"this_property": ["HSE06 single point with band energies, 2 runs (14 atoms, bands at 1 k-point): 16 s (16 k-points) and 35 s (4×4×4 k-mesh) on 16 vCPUs.", "HSE06+SOC single point with band energies (14 atoms, 16 k-points, bands at 1 k-point): 52 s on 32 vCPUs (AMD EPYC).", "Together these used 41 vCPU-minutes."]}}